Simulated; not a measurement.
{"formula": "SrGeSe2", "space_group": "Pmc2_1", "property": "infrared spectrum", "method": {"name": "r²SCAN+rVV10, from the harmonic vibrations at Γ and the Born charges, with the response to a field in r²SCAN", "program": "dft", "known_error": "In our tests of r²SCAN on 200 measured infrared and Raman lines of 41 crystals, half of the frequencies were within 1.6% and nine in ten within 7%, soft ones worst, but no intensity was compared with a measurement."}, "notes": ["By symmetry, the optical modes are 4A2, seen in Raman spectra alone; and 7A1 + 3B1 + 7B2, seen in both Raman and infrared spectra.", "Only a few kinds of bond are examined in naming a mode's motion, so it may also stretch others.", "The lines are at their harmonic, transverse frequencies. Stability away from Γ wasn't calculated. Intensities are areas, averaged over directions and for a mole of the formula as it's written. A relative one has the largest as 100, and is null where symmetry forbids the line. Brackets give the direction of the field that is absorbed. Only the main shares of the kinetic energy are given."], "caution": "The crystal's structure or ground state is in some doubt; see the notes after the results.", "values": {"infrared_active_lines": 17, "strongest_line_cm-1": 106, "its_intensity_km_per_mol": 513, "total_intensity_km_per_mol": 1095, "highest_polar_longitudinal_frequency_cm-1": 265, "lines": [{"frequency_cm-1": 49, "symmetry": "A1 (∥ c)", "relative_intensity": 0, "raman_active": true, "kinetic_energy": "Se 50%, Ge 25%, Sr 25%"}, {"frequency_cm-1": 49, "symmetry": "A2", "relative_intensity": null, "raman_active": true, "kinetic_energy": "Se 59%, Sr 31%"}, {"frequency_cm-1": 61, "symmetry": "A1 (∥ c)", "relative_intensity": 0, "raman_active": true, "kinetic_energy": "Se 46%, Sr 31%, Ge 23%"}, {"frequency_cm-1": 65, "symmetry": "A2", "relative_intensity": null, "raman_active": true, "kinetic_energy": "Se 41%, Ge 33%, Sr 26%"}, {"frequency_cm-1": 75, "symmetry": "B1 (∥ a)", "relative_intensity": 8, "raman_active": true, "kinetic_energy": "Se 57%, Sr 29%"}, {"frequency_cm-1": 78, "symmetry": "B2 (∥ b)", "relative_intensity": 0, "raman_active": true, "kinetic_energy": "Se 48%, Ge 28%, Sr 24%"}, {"frequency_cm-1": 92, "symmetry": "B2 (∥ b)", "relative_intensity": 1, "raman_active": true, "kinetic_energy": "Se 58%, Ge 40%"}, {"frequency_cm-1": 102, "symmetry": "A2", "relative_intensity": null, "raman_active": true, "kinetic_energy": "Ge 56%, Se 44%", "motion": "stretches Ge–Se"}, {"frequency_cm-1": 106, "symmetry": "B1 (∥ a)", "relative_intensity": 100, "raman_active": true, "kinetic_energy": "Ge 63%, Se 36%", "motion": "stretches Ge–Se"}, {"frequency_cm-1": 108, "symmetry": "A1 (∥ c)", "relative_intensity": 18, "raman_active": true, "kinetic_energy": "Sr 55%, Se 31%"}, {"frequency_cm-1": 120, "symmetry": "B2 (∥ b)", "relative_intensity": 0, "raman_active": true, "kinetic_energy": "Sr 70%, Se 29%"}, {"frequency_cm-1": 134, "symmetry": "A1 (∥ c)", "relative_intensity": 12, "raman_active": true, "kinetic_energy": "Se 71%, Sr 22%"}, {"frequency_cm-1": 138, "symmetry": "B2 (∥ b)", "relative_intensity": 0, "raman_active": true, "kinetic_energy": "Se 56%, Sr 35%"}, {"frequency_cm-1": 163, "symmetry": "B2 (∥ b)", "relative_intensity": 6, "raman_active": true, "kinetic_energy": "Se 63%, Sr 32%"}, {"frequency_cm-1": 164, "symmetry": "B1 (∥ a)", "relative_intensity": 14, "raman_active": true, "kinetic_energy": "Se 57%, Sr 43%"}, {"frequency_cm-1": 164, "symmetry": "A2", "relative_intensity": null, "raman_active": true, "kinetic_energy": "Se 55%, Sr 43%"}, {"frequency_cm-1": 166, "symmetry": "A1 (∥ c)", "relative_intensity": 0, "raman_active": true, "kinetic_energy": "Se 54%, Sr 29%, Ge 17%"}, {"frequency_cm-1": 173, "symmetry": "A1 (∥ c)", "relative_intensity": 4, "raman_active": true, "kinetic_energy": "Se 56%, Ge 35%", "motion": "stretches Ge–Se"}, {"frequency_cm-1": 175, "symmetry": "B2 (∥ b)", "relative_intensity": 29, "raman_active": true, "kinetic_energy": "Se 49%, Ge 43%", "motion": "stretches Ge–Se"}, {"frequency_cm-1": 249, "symmetry": "A1 (∥ c)", "relative_intensity": 17, "raman_active": true, "kinetic_energy": "Ge 57%, Se 42%", "motion": "stretches Ge–Se"}, {"frequency_cm-1": 263, "symmetry": "B2 (∥ b)", "relative_intensity": 2, "raman_active": true, "kinetic_energy": "Ge 51%, Se 47%", "motion": "stretches Ge–Se"}]}, "structure": {"cell": {"a": 4.204, "b": 4.282, "c": 11.469}, "sites": [["Sr", "2a", 0, 0.2165, 0], ["Ge", "2b", 0.5, 0.3665, 0.2294], ["Se", "2a", 0, 0.2639, 0.718], ["Se", "2b", 0.5, 0.2851, 0.4377]], "relaxed_in": "r²SCAN+rVV10", "starting_structure": "a calculated one from the Open Quantum Materials Database"}, "ground_state": {"method": "r²SCAN+rVV10", "program": "dft", "energy_above_hull_meV_per_atom": 42, "magnetic_order": "none"}, "notes_on_the_results": {"notes": ["The Born charges, as means over directions and each element's atoms, are 2.57 for Sr, 2.41 for Ge and −2.49 for Se. A line's dipole needn't follow from the mean Born charges, since their principal values run from 0.74 to 4.27 for Ge and from −4.83 to −1.60 for Se.", "The remaining notes are on the crystal's structure and ground state.", "At its size, the gap in r²SCAN+rVV10 is typically 20 to 40% too narrow, by our tests, and can be under half the real one."]}, "run_times": {"this_property": ["r²SCAN+rVV10 finite-difference Γ-point phonons with their ground state (8 atoms, 100 k-points): 82 s on 4 vCPUs (AMD EPYC 9R45).", "r²SCAN DFPT permittivity and Born charges with their ground state (8 atoms, 100 k-points, 864-point k-mesh for the density and further k-points of its own for the field's response): 2.6 min on 4 vCPUs (Intel Xeon 6975P-C).", "Together these used 16 vCPU-minutes."]}}